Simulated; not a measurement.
{"formula": "YScN2", "space_group": "P4/mmm", "property": "large polarons", "method": {"name": "r²SCAN, by Fröhlich's model and Feynman's solution of it, from the band masses, the Born charges and the vibrations at Γ", "program": "dft", "known_error": "In our tests on six simple semiconductors and halides, the electrons' coupling lay within 20% of the value that follows from measurements in five (listed by Devreese, arXiv:cond-mat/0004497) and was half of it in CuCl (whose measured phonon we took from memory), and holes, edges of d or f bands and compounds of Pb, Bi or Po weren't tested."}, "notes": ["Masses are in electron masses, at the polar phonons' energy from each band edge, and α is the Fröhlich coupling. The model leaves out short-range forces, which can trap a carrier whatever its α."], "caution": "Some of these results are doubtful; see the notes after them.", "values": {"electron_frohlich_coupling": null, "electron_polaron_binding_meV": null, "electron_polaron_mass_m_e": null, "hole_frohlich_coupling": null, "hole_polaron_binding_meV": null, "hole_polaron_mass_m_e": null, "mean_longitudinal_polar_phonon_meV": null}, "structure": {"cell": {"a": 3.34, "c": 4.71}, "sites": [["Y", "1a", 0, 0, 0], ["Sc", "1d", 0.5, 0.5, 0.5], ["N", "1b", 0, 0, 0.5], ["N", "1c", 0.5, 0.5, 0]], "relaxed_in": "r²SCAN", "starting_structure": "a calculated one from the Open Quantum Materials Database"}, "ground_state": {"method": "r²SCAN", "program": "dft", "energy_above_hull_meV_per_atom": 97, "magnetic_order": "none"}, "notes_on_the_results": {"notes": ["A vibration at Γ is imaginary, at 142i cm⁻¹, so the crystal would distort. That vibration's kinetic energy is 70% N and 30% Sc.", "ε∞ is 10.46. What follows is for the undistorted crystal, and leaves out any vibration that stays imaginary with the long wave's own field. By the others, 1/ε∞ − 1/ε₀, as a mean over directions, is 0.103, which is over 1/ε∞, as it can be only in an unstable crystal. The longitudinal polar modes that screen most lie between 35 and 76 meV. Of all this, only ε∞ counts as a value.", "Electrons, at Γ: the conductivity mass is 0.24, and α uses ⟨√m⟩² = 0.28. Summed over the polar modes, α is 0.84, and with a mean phonon of 59 meV the length √(ħ/2mω) is 15.2 Å. The polaron is bound by 50.1 meV, and its mass is 0.29. With the band's anisotropy, the coupling is taken to add to the polaron's mass as α = 1.03 would in a round band. By direction and band, the masses run from about 0.17 to 1.3 or more, so one mass stands for them only roughly. None of these numbers for the electrons counts as a value, since the crystal would distort, and since in r²SCAN another valley at M, or a flat stretch of the band, lies within 0.05 eV of their edge, and the model leaves that out.", "Holes, at Γ: the conductivity mass is 0.48, and α uses ⟨√m⟩² = 0.48, over 3 bands. Summed over the polar modes, α is 1.11, and with a mean phonon of 59 meV the length √(ħ/2mω) is 11.6 Å. The polaron is bound by 65.9 meV, and its mass is 0.59. By direction and band, the masses run from about 0.17 to 0.99 or more, so one mass stands for them only roughly. None of these numbers for the holes counts as a value, since the crystal would distort.", "With so narrow a calculated gap, ε∞ and a light band's mass can be far off, and the polarons' values with them.", "The remaining notes are on the crystal's structure and ground state.", "Another structure of this formula, one from the Materials Project in space group R-3m, lies 39 meV per atom below the crystal.", "In r²SCAN, a gap as narrow as this crystal's is often half the real one, or less."]}, "run_times": {"this_property": ["r²SCAN DFPT Γ-point phonons, permittivity and Born charges with their ground state (4 atoms, 720 k-points, further k-points of its own for the field's response): 18 s on 16 vCPUs (AMD EPYC).", "r²SCAN single point with band energies, 3 runs (4 atoms, 392 k-points): from 4 s (bands at 3 k-points) to 5 s (bands at 49 k-points) on 4 vCPUs (AMD EPYC), summing to 13 s.", "Together these used 5.7 vCPU-minutes."]}}